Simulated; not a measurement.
{"material": "Mn₃NiN on β-Ga₂O₃(100)", "family": "contacts to zinc oxide and gallium oxide", "design": {"semiconductor": "beta-Ga2O3", "face": "(100)", "contact": "Mn3NiN"}, "method": "Our DFT code. The contact is strained by up to 7% to fit the semiconductor's face, in up to eight orientations. For each, the learned potential PET-MAD searches where the two crystals end and how their outer atoms lie. Cells are ranked by its interface energy plus its energy for straining 1 nm of the contact. The lowest four, of those within 0.4 J/m² of the lowest, are relaxed in r²SCAN with PAW at 480 eV. Each alternates semiconductor and contact, with no vacuum and two interfaces, which are searched separately. Unless the face is polar, its barrier is the mean of the two. The electrostatic potential in the semiconductor's middle places the bulk's HSE06 band edges against r²SCAN's Fermi level, and the result is the mean over the cells. A cell's k-mesh is shifted to leave out the zone's centre and its other high-symmetry points, so that r²SCAN's narrow gap holds the Fermi level back less. VASP supplied the edges' small steps from the k-mesh to the true extrema, and the valence edge's rise by spin–orbit coupling.", "check_against_measurements": {"summary": "This method failed its comparison with measurements on such contacts. Against published electron barriers of 28 contacts on ZnO and β-Ga₂O₃, it was 0.57 eV off (root mean square), and 0.28 eV too low on average. The difference between two contacts was 0.75 eV off, which is worse than the 0.25 eV of predicting none, as it makes barriers vary with the metal far more than measured ones do. Compounds and interface energies are unchecked. That comparison came before the search was made to favour stoichiometric faces, and a rerun of most of its cases was still worse than predicting none. The calculated gaps of ZnO and β-Ga₂O₃ are only 2.50 and 4.19 eV, against a measured 3.35 (as quoted in Allen's thesis, University of Canterbury, 2008) and 4.88 (as quoted by Mock et al., Physical Review B 96, 245205, 2017), so hole barriers are probably too low. So these values are this method's, and aren't known to be a real contact's.", "properties": {}}, "no_result": "3 of its 3 cells gave no result, as their electrons didn't reach self-consistency, their distances or energies were impossible, or their runs were lost.", "run_times": ["structure search with the learned potential PET-MAD, 3 runs (174 to 242 atoms): 1,016 to 1,636 s each on 16 vCPUs (AMD EPYC)."]}